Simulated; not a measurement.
{"material": "amorphous Si₂₉Sb₉Sn₈Te₅₄", "family": "selector and phase-change alloys", "design": {"base": "Te", "second": "Si", "second_percent": 29, "third": "Sn", "third_percent": 8, "fourth": "Sb", "fourth_percent": 9}, "nominal_atomic_percent": {"Sb": 9.0, "Si": 29.0, "Sn": 8.0, "Te": 54.0}, "method": "A learned potential (a NEP) cooled 6 melts of about 100 atoms (starting temperature 1200 K) at 0.7 K/ps, under 0.3 GPa, and another, PET-MAD, annealed them. r²SCAN+rVV10 then relaxed each glass's atoms and volume at 0 K. The melts were cooled under a load, which was chosen to bring six trial glasses near their measured densities. So fast a quench leaves more disorder than a real glass has, and the composition may really crystallise or unmix. The cells were relaxed in r²SCAN+rVV10 at one k-point, without spin, first by VASP and then more tightly by our DFT code, which moved a cell's atoms by up to 0.38 Å. The density, the neighbours, the spectrum and HSE06's levels are our DFT code's, of the cells as it left them. The moduli, the formation energy and any dielectric constant are VASP's, of the cells as VASP had left them. A cell counts as relaxed if no force is over 0.15 eV/Å. A learned potential proposes how the ions follow a strain or a field, and directions in which it slides are pinned. That can leave one cell's modulus a fifth too high. The moduli are Voigt's averages, an upper bound. Neighbours are counted within 0.4 Å of the sum of their covalent radii but not across four-membered rings, and their means are over the atoms. The mean bond length averages each kind of bond's median. The formation energy is from the elements' crystals and molecules, whose runs had their own cutoff and k-meshes, with no correction. The electrons' responses are plain r²SCAN's. The spectrum is our DFT code's, of independent electrons on a 2×2×2 mesh, with the empty bands raised by HSE06's shift. Tauc's line is fitted where α is 100,000 to 400,000 per cm. The index is at 1550 nm, from that spectrum alone. The index leaves out the defects' absorption, below the Tauc gap or under 0.25 eV in r²SCAN. From that cut up to the foot of the range of Tauc's fit, or to 0.2 eV above the cut if that is higher, ε₂ is capped by a curve of Tauc's form, (1 − cut/E)², which is scaled to meet the spectrum there, so that ε₂ falls to zero with no step. That shape is a choice. The index's standard error holds the cut and the cap still. A nearly gapless cell's index can be a fifth from the others'. The gap between a cell's HSE06 levels is left out where its gap at Γ in r²SCAN+rVV10 is under 0.25 eV, as such a cell may have a lower state with spin. In plain r²SCAN the mean gap of the cells whose HSE06 gaps are given is 0.54 eV at Γ, but 0.47 eV on the spectrum's mesh, so a gap at Γ can overstate a cell's band gap.", "check_against_measurements": {"summary": "Against measurements on chalcogenide films and glasses, this method's mean error, and its root-mean-square error in a change, were: density 3% low and 4% (32 cases, and 1 with no value); Young's modulus 14% low and 20% (32 cases); index 7% high and 11% (18 cases); dielectric constant κ 4% high and 24% (8 cases, and 2 with no value); Tauc gap 22% low and 29% (27 cases). Over amorphous materials of all sorts, they were 1% high and 2% for 50 bond lengths, and 1% high and 13% for 53 coordination numbers. Between like materials the Tauc gap did no better than predicting no change. There were too few cases to judge dielectric constant κ. No formation energy or thermal conductivity was compared. The check didn't have the cap on the spectrum, or our DFT code's relaxation, spectra and levels, so the errors with those are untested.", "properties": {"density": {"bar": "met", "least_change_taken_as_resolved": "10%"}, "Young's modulus": {"bar": "missed, with an error in a change of 20%, against a bar of 13% and 44% for predicting no change", "least_change_taken_as_resolved": "22%"}, "refractive index": {"bar": "missed, with an error in a change of 11%, against a bar of 3.5% and 22% for predicting no change", "least_change_taken_as_resolved": "13%"}, "mean bond length": {"bar": "missed, with an error in a change of 2.7% among films, against a bar of 2% and 22% for predicting no change", "least_change_taken_as_resolved": "4%"}, "mean coordination number": {"bar": "missed, with an error in a change of 13% (15% among films), against a bar of 10% and 69% for predicting no change", "least_change_taken_as_resolved": "17%"}}, "failed": {"Tauc gap, between like materials": "an error in a change of 29%, against a bar of 9% and 24% for predicting no change"}}, "density_g_per_cm3": {"mean": 4.797, "standard_error": 0.029, "cells": 6}, "youngs_modulus_gpa": null, "refractive_index": {"mean": 3.426, "standard_error": 0.036, "cells": 6}, "static_dielectric_constant": {"mean": 17.796, "standard_error": 1.372, "cells": 3}, "tauc_gap_ev": {"mean": 0.987, "standard_error": 0.051, "cells": 6}, "mean_coordination": {"mean": 2.814, "standard_error": 0.009, "cells": 6}, "mean_bond_length_angstrom": {"mean": 2.633, "standard_error": 0.003, "cells": 6}, "formation_energy_ev_per_atom": {"mean": 0.004, "standard_error": 0.002, "cells": 6}, "reuss_lower_bound_on_youngs_modulus_gpa": null, "neighbours": {"Sb": {"Sb": {"number": 0.407, "median_distance_angstrom": 2.938}, "Si": {"number": 0.759, "median_distance_angstrom": 2.633}, "Sn": {"number": 0.222, "median_distance_angstrom": 2.984}, "Te": {"number": 1.741, "median_distance_angstrom": 2.862}}, "Si": {"Sb": {"number": 0.237, "median_distance_angstrom": 2.633}, "Si": {"number": 1.156, "median_distance_angstrom": 2.356}, "Sn": {"number": 0.029, "median_distance_angstrom": 2.668}, "Te": {"number": 2.578, "median_distance_angstrom": 2.532}}, "Sn": {"Sb": {"number": 0.25, "median_distance_angstrom": 2.984}, "Si": {"number": 0.104, "median_distance_angstrom": 2.668}, "Te": {"number": 2.604, "median_distance_angstrom": 2.969}}, "Te": {"Sb": {"number": 0.292, "median_distance_angstrom": 2.862}, "Si": {"number": 1.385, "median_distance_angstrom": 2.532}, "Sn": {"number": 0.388, "median_distance_angstrom": 2.969}, "Te": {"number": 0.037, "median_distance_angstrom": 2.838}}}, "spectrum": {"note": "Near and below the gap it includes the defect states that so fast a quench leaves. There one cell's transition can dominate, and so coarse a mesh can exaggerate it. Points that those lowest transitions dominate are left out.", "photon_energy_ev": [1.0, 1.5, 2.0, 2.5, 3.0, 3.5, 4.0], "epsilon_2": [1.429, 3.825, 7.225, 10.029, 11.779, 12.604, 12.485]}, "each_cells_hse06_gap_between_levels_at_gamma_ev": [0.422, 0.788, 0.896, 0.798, null, 1.046], "hse06_shift_of_the_spectrum_ev": 0.308, "each_cells_refractive_index": [3.376, 3.592, 3.405, 3.416, 3.342, 3.42], "notes_on_the_results": {"why_null": "Values of youngs_modulus_gpa and reuss_lower_bound_on_youngs_modulus_gpa that aren't known to be sound are left out.", "remarks": ["Cell 1 gave no response to a field. As VASP had left it, its gap in r²SCAN is under 0.25 eV, which is too narrow for a finite field.", "HSE06's highest filled and lowest empty levels at Γ may be a defect's.", "HSE06's shift is how much further apart it puts the six levels on each side of the gap, on average, than r²SCAN does.", "Tauc's line is fitted to the cells' mean r²SCAN spectrum of independent electrons, raised by HSE06's shift, where α is 100,000 to 400,000 cm⁻¹.", "The cells that have a spectrum have a mean density of 4.797 g/cm³.", "The index depends on the place and the shape of its cut. With a linear ramp from 0.2 eV below the cut to 0.2 eV above it, in place of the cap, it would be 3.504."]}, "run_times": ["melt and quench on a learned NEP in LAMMPS, and an anneal on PET-MAD-S 1.6, 6 runs (96 to 101 atoms): 1,202 to 1,680 s each on 4 vCPUs (AMD EPYC).", "r²SCAN+rVV10 relaxation in our DFT code, 6 runs (96 to 101 atoms): 43 to 147 s each on 8 vCPUs (AMD EPYC).", "r²SCAN optical spectrum and HSE06 levels in our DFT code, 6 runs (96 to 101 atoms): 110 to 291 s each on 16 vCPUs (AMD EPYC, Intel Xeon)."]}